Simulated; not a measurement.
{"formula": "NaLa2InS5", "space_group": "Cmc2_1", "property": "electric field gradients and quadrupole couplings", "method": {"name": "r²SCAN", "program": "dft", "known_error": "In our tests on 74 crystals, 83 quadrupole couplings of various elements lay typically 10% from the measured ones, and within 25% four times in five, though small ones can be far off."}, "notes": ["The gradients are for atoms at rest. Vzz is the tensor's principal value of largest size. A coupling is the size of eQVzz/h, for the isotope's tabulated quadrupole moment Q (Stone, IAEA, INDC(NDS)-0833, 2021). A site's number counts its element's sites in the structure's order.", "Spin–orbit coupling is left out, which can move the gradients at and beside In. In our tests it moved some heavy elements' by next to nothing, and Bi's in Bi₂Se₃ by over half.", "The remaining notes are on the crystal's structure and ground state.", "The gap in r²SCAN is typically 20 to 30% too narrow, by our tests."], "caution": "Some of these results are doubtful; see the notes after them.", "structure": {"cell": {"a": 4.081, "b": 17.096, "c": 12.008}, "sites": [["Na", "4a", 0, 0.2102, 0], ["La", "4a", 0, 0.1194, 0.326], ["La", "4a", 0, 0.141, 0.7058], ["In", "4a", 0, 0.4508, 0.5532], ["S", "4a", 0, 0.0463, 0.9391], ["S", "4a", 0, 0.2889, 0.3365], ["S", "4a", 0, 0.3204, 0.6603], ["S", "4a", 0, 0.3686, 0.0083], ["S", "4a", 0, 0.492, 0.2394]], "relaxed_in": "r²SCAN", "starting_structure": "a calculated one from the Alexandria database"}, "values": {"sites": {"Na": {"Vzz_1e21_V_per_m2": 0.095, "asymmetry": 0.57, "isotope": "23Na", "quadrupole_coupling_size_MHz": 0.238, "highest_NQR_line_MHz": 0.126}, "La1": {"Vzz_1e21_V_per_m2": -5.48, "asymmetry": 0.9, "isotope": "139La", "quadrupole_coupling_size_MHz": 27.3, "highest_NQR_line_MHz": 5.33}, "La2": {"Vzz_1e21_V_per_m2": -7.57, "asymmetry": 0.84, "isotope": "139La", "quadrupole_coupling_size_MHz": 37.7, "highest_NQR_line_MHz": 7.47}, "In": {"Vzz_1e21_V_per_m2": 9.64, "asymmetry": 0.34, "Vzz_axis": "at 76° to its shortest bond (to S)", "isotope": "115In", "quadrupole_coupling_size_MHz": 180, "highest_NQR_line_MHz": 29.7}, "S1": {"Vzz_1e21_V_per_m2": -9.87, "asymmetry": 0.71, "isotope": "33S", "quadrupole_coupling_size_MHz": 16.6, "highest_NQR_line_MHz": 8.95}, "S2": {"Vzz_1e21_V_per_m2": -1.51, "asymmetry": 0.75, "isotope": "33S", "quadrupole_coupling_size_MHz": 2.53, "highest_NQR_line_MHz": 1.38}, "S3": {"Vzz_1e21_V_per_m2": 6.2, "asymmetry": 0.0, "isotope": "33S", "quadrupole_coupling_size_MHz": 10.4, "highest_NQR_line_MHz": 5.2}, "S4": {"Vzz_1e21_V_per_m2": -2.28, "asymmetry": 0.33, "isotope": "33S", "quadrupole_coupling_size_MHz": 3.82, "highest_NQR_line_MHz": 1.94}, "S5": {"Vzz_1e21_V_per_m2": 6.05, "asymmetry": 0.3, "isotope": "33S", "quadrupole_coupling_size_MHz": 10.1, "highest_NQR_line_MHz": 5.15}}}, "ground_state": {"method": "r²SCAN", "program": "dft", "energy_above_hull_meV_per_atom": 38, "magnetic_order": "none"}, "notes_on_the_results": {"notes": ["By Löwdin's projections, In's p orbital along the axis of Vzz holds 0.52 electrons, and the two across it 0.55 each on average. These counts move charge from anions to cations, so they compare only between sites with like neighbours, and to about 0.03 electron. In our tests an imbalance of under 0.2 electron followed the gradient poorly.", "Where the asymmetry is near 1, Vzz's sign and axis say little."]}, "run_times": {"this_property": ["r²SCAN single point with electric field gradients (18 atoms, 120 k-points): 50 s on 4 vCPUs (Intel Xeon).", "r²SCAN single point (18 atoms, 120 k-points): 73 s on 4 vCPUs (Intel Xeon).", "Together these used 8.2 vCPU-minutes."]}}